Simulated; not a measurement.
{"step": "Hf(cyclo[CCHCHCHCH])(Cp)* → Hf(cyclo[CCHCHCHCH])* + (Cp)*", "abbreviations": {"Cp": "cyclopentadienyl, C5H5"}, "face": "HfN(100)", "about": "Part of a network of reactions for the thermal atomic layer deposition of HfN on itself. The slab was cut from the crystal at rev-vdW-DF2's lattice (a = 4.529 Å), and is 6.9 Å thick, with its lowest 50% of atoms held and Hf and N outermost. In rev-vdW-DF2 it had the lowest surface energy of 6 endings with the film's own formula, of 6 low-index faces that aren't polar, each in its smallest cell. In rev-vdW-DF2's tests of this slab with Cl, CO and an adatom, a finer k-mesh than the energies' moved an energy of adsorption by up to 0.02 eV (1.1%), a wider cell (where the site was the same) by 0.01 eV (0.6%), and more held layers by 0.07 eV (3.0%), where the percentages are of those energies' mean size. Its low work function can bring the program's warning of density in the vacuum, but 7.5 Å more vacuum moved the energies of NH₃, NH₂ and Br by at most 0.001 eV (0.1% of their binding). Vibrations are taken on a rigid slab, so by the reduced mass the stretch of a bond to one of its N, other than H's, can be a quarter or more too low.", "method": "Plane-wave PAW DFT in our DFT code. rev-vdW-DF2 made the structures and vibrations, from starts that learned potentials proposed, and r²SCAN+rVV10, optB88-vdW and RPBE are single points on those structures. optB88-vdW is close kin to rev-vdW-DF2, so their agreement shows little, and RPBE has no dispersion, so it binds large fragments too weakly. A star marks what is adsorbed. Each fragment is alone in its cell on a clean face, where a film that grows is crowded and rough. Energies are electronic, with no zero-point energy unless they say so. The slab is Hf60N60, with its lowest 60 atoms held, in a cell of 1.54 nm² by 25 Å, with a dipole correction. Its k-mesh is 2×2 shifted for structures and 3×3 shifted for energies, which are extrapolated from a Gaussian smearing of 0.2 eV. Each energy had a search for lower electronic states. rev-vdW-DF2's also tested for a magnet, and the other methods have spin only where it found one. Wavenumbers are with the slab held still, so by the reduced mass the stretch of a bond to one of its atoms is too low, by up to about half where that atom is much the lighter. Reactants and products are each at their lowest found, and apart, from runs that aren't among those timed here. Atoms count as bonded within 1.22 times the sum of their covalent radii plus 0.1 Å, and hollows of different stacking aren't told apart.", "search": "The learned potential PET-MAD began 32 scans, and refined the lowest, which it also tried at 24 other places. Another learned potential climbed from 32 copies of the lowest tops. DFT tried 2 of the lowest paths, and a lower one may exist. Moves between sites and conformers are taken to be faster than the step. One calculator jumped between all these structures, which is the likely cause of any warning on its trajectory's energy.", "known_errors": ["Against 15 barriers of small molecules on Ru, Rh, Ir and NiAl, derived from measurements (three are those of functionals that match molecular beams, one of them RPBE), the mean absolute error was 0.41 eV (46% of the mean size) in rev-vdW-DF2, 0.50 (55%) in r²SCAN+rVV10, 0.35 (39%) in optB88-vdW and 0.16 (18%) in RPBE. On average rev-vdW-DF2 put the 7 from the gas 0.56 eV (77%) too low, the 5 splittings on the surface 0.29 eV (31%) too low and the 3 recombinations 0.28 eV (22%) too high. In rev-vdW-DF2, 29 differences between them of over 0.2 eV (0.87 on average) were 58% off, and 86% had the right sign. So rev-vdW-DF2 missed our pass mark (0.2 eV and 25%, with differences under 50% off and 85% right in sign). RPBE met it. Trends between faces are barely tested. No measured case had a halogen, a precursor or a large ligand, or was on Mo or a silicide.", "In all 26 whole reactions that were checked against tabulated enthalpies (of metal halides, carbonyls and RuO₄), all four methods put the way from the gaseous precursor to the film too far uphill, by a mean 1.6 to 1.9 eV a molecule (47% to 57% of the mean size). Their spread doesn't show this error, and how it's shared among the steps is unknown.", "A random 162 steps were searched again on PET-MAD alone, about three times as hard and from another seed. In rev-vdW-DF2 its top was over 0.1 eV lower (about 14% of a typical barrier) in 24, and that much higher in 11. Only 10 of the lower ones were converged saddles that lead to the products, and those were at most 0.5 eV lower.", "As a test of the program alone, VASP made r²SCAN+rVV10 single points on the same structures for 1099 steps of smaller fragments without spin. Its barriers differed from our DFT code's by a mean 0.004 eV (0.6% of their mean size), and by at most 0.03."], "outcome": "The top is a saddle that was converged on DFT's forces, with a negative curvature along its mode. DFT relaxations from its two sides gave the structures before and after it. Those could stop at 0.05 eV/Å, so either may be a shelf and no true minimum. It's the highest point of a path of several stages, not all of which DFT followed.", "top_above_the_reactants_eV": {"rev-vdW-DF2": 1.31, "r²SCAN+rVV10": 1.22, "optB88-vdW": 1.25, "RPBE": 1.17, "range": "0.14 eV, 11% of their mean size (0.09 eV without RPBE)"}, "reaction_energy_eV": {"rev-vdW-DF2": 0.78, "r²SCAN+rVV10": 0.68, "optB88-vdW": 0.74, "RPBE": 0.7, "range": "0.10 eV, 14% of their mean size (0.10 eV without RPBE)", "signs": "agree"}, "rates": {"about": "By transition-state theory, at kT/h over the highest in free energy of the top and the two sides, with no tunnelling, diffusion or count of equivalent paths. Where two fragments meet, a constant is per site, and is to be multiplied by both coverages. The adsorbate's atoms vibrate harmonically on a rigid slab, with imaginary modes and those under 50 cm⁻¹ raised to that, which understates the entropy of what is loosely bound.", "°C": [200, 300, 400], "forward": {"rev-vdW-DF2_zero_point_change_to_the_top_eV": -0.01, "rev-vdW-DF2_prefactor_over_the_top_at_300_°C_per_s": "5.9e+12", "log10_rate_constant_per_s": {"rev-vdW-DF2": [-1.0, 1.4, 3.1], "r²SCAN+rVV10": [-0.2, 2.1, 3.7], "optB88-vdW": [-0.4, 1.9, 3.5], "RPBE": [0.4, 2.5, 4.1], "range": [1.4, 1.1, 1.0], "range_without_RPBE": [0.8, 0.7, 0.6]}}, "backward": {"rev-vdW-DF2_zero_point_change_to_the_top_eV": -0.01, "rev-vdW-DF2_prefactor_over_the_top_at_300_°C_per_s": "2.6e+12", "log10_rate_constant_per_s": {"rev-vdW-DF2": [6.9, 7.9, 8.6], "r²SCAN+rVV10": [6.7, 7.7, 8.4], "optB88-vdW": [7.2, 8.1, 8.8], "RPBE": [7.4, 8.3, 8.9], "range": [0.7, 0.6, 0.5], "range_without_RPBE": [0.5, 0.4, 0.4]}}}, "in_rev-vdW-DF2": {"apart": {"Hf(cyclo[CCHCHCHCH])(Cp)*": "Hf to 4 Hf and 1 N; C to 1 Hf (×2)", "Hf(cyclo[CCHCHCHCH])*": "Hf to 4 Hf and 1 N; C to 1 Hf", "(Cp)*": "C to 1 Hf (×2)"}, "along_the_path": {"before": {"eV_against_the_top_on_the_structures_mesh": -0.64, "parting_Hf1–C8_Å": 2.38, "bonded": "Hf to 4 Hf and 1 N; C to 1 Hf (×2)"}, "top": {"eV_against_the_top_on_the_structures_mesh": 0.0, "parting_Hf1–C8_Å": 3.9, "bonded": "Hf to 4 Hf and 1 N; C to 1 Hf (×3)"}, "after": {"eV_against_the_top_on_the_structures_mesh": -0.75, "parting_Hf1–C8_Å": 5.33, "bonded": "Hf to 4 Hf and 1 N; C to 1 Hf (×4)"}}, "at_the_top": {"bonds_to_the_slab_Å": {"Hf1–N(s)": [2.13], "Hf1–Hf(s)": [3.11, 3.13, 3.15, 3.19], "C4–Hf(s)": [2.71], "C10–Hf(s)": [2.72], "C12–Hf(s)": [2.28]}, "own_bonds_Å": {"C2–C4": 1.42, "C4–C6": 1.44, "C6–C8": 1.4, "C2–C10": 1.42, "C8–C10": 1.43, "Hf1–C12": 2.33, "Hf1–C13": 2.44, "C12–C13": 1.45, "Hf1–C15": 2.6, "C13–C15": 1.42, "Hf1–C17": 2.6, "C15–C17": 1.42, "Hf1–C19": 2.44, "C12–C19": 1.45, "C17–C19": 1.42}, "bader_charge_e": -0.94, "bader_charges_e": {"Hf1": 1.01, "C2": -0.06, "C4": -0.23, "C6": -0.12, "C8": -0.1, "C10": -0.23, "C12": -0.6, "C13": -0.18, "C15": -0.16, "C17": -0.16, "C19": -0.19}, "work_function_eV": {"clean": 2.87, "with_it": 3.44}, "d_band_centre_of_the_bonded_atoms_when_clean_eV": 1.44, "moment_of_the_cell_μB": 0.54, "largest_move_of_a_slab_atom_Å": 0.2, "wavenumbers_cm-1": "84i 51 56 61 66 73 136 137 143 179 180 201 220 306 350 586 587 600 638 659 682 709 764 768 801 807 812 822 832 833 834 862 984 994 1001 1016 1037 1038 1042 1103 1105 1142 1232 1260 1318 1333 1341 1385 1395 1397 1415 3044 3060 3075 3082 3091 3092 3102 3112 3125", "structure_Å": "Hf1 0.00 0.00 2.10; C2 1.41 -5.86 2.65; H3 1.73 -6.90 2.67; C4 0.07 -5.40 2.63; H5 -0.81 -6.03 2.81; C6 0.11 -3.97 2.74; H7 -0.76 -3.31 2.85; C8 1.45 -3.57 2.76; H9 1.82 -2.54 2.85; C10 2.28 -4.73 2.65; H11 3.35 -4.76 2.84; C12 -2.04 1.11 2.32; C13 -1.13 1.89 3.13; H14 -0.76 2.88 2.87; C15 -0.76 1.17 4.29; H16 -0.08 1.50 5.07; C17 -1.44 -0.08 4.26; H18 -1.37 -0.86 5.01; C19 -2.23 -0.11 3.08; H20 -2.87 -0.93 2.78; Hf(s) -2.07 1.18 0.05; Hf(s) 1.13 1.96 -0.03; Hf(s) -1.24 -2.02 -0.04; Hf(s) 1.91 -1.22 -0.07; N(s) -0.08 -0.01 -0.03; Hf(s) -0.44 -5.09 0.00; Hf(s) 2.64 -4.32 -0.01"}}, "notes": ["Whatever has over nine atoms other than H is in a wider cell than the rest. Each energy is taken against its own cell's clean slab."], "notes_on_the_results": {"doubts": ["The minimum just after the top lies 0.22 eV below the products apart, so the way back from there is that much higher."]}, "run_times": ["a search for a fragment's poses with the learned potential PET-MAD (140 atoms): 1,295 s on 16 vCPUs (Intel Xeon).", "a search for a step's saddles with the learned potential PET-MAD (140 atoms): 4,172 s on 16 vCPUs (Intel Xeon).", "rev-vdW-DF2 search for a saddle and its ends in our DFT code, with the learned potential PET-MAD choosing the steps (140 atoms): 9,524 s on 16 vCPUs (Intel Xeon).", "rev-vdW-DF2 relaxation of a slab in our DFT code (120 atoms): 125 s on 16 vCPUs (AMD EPYC).", "a run of our DFT code that needed more memory (120 atoms): 1,107 s on 16 vCPUs (Intel Xeon).", "rev-vdW-DF2 single point on a slab in our DFT code, with a search for lower electronic states, 2 runs (120 to 140 atoms): 928 to 1,055 s each on 32 vCPUs (AMD EPYC).", "r²SCAN+rVV10 single point on a slab in our DFT code, with a search for lower electronic states (120 atoms): 899 s on 16 vCPUs (Intel Xeon).", "optB88-vdW single point on a slab in our DFT code, with a search for lower electronic states (120 atoms): 219 s on 16 vCPUs (AMD EPYC).", "RPBE single point on a slab in our DFT code, with a search for lower electronic states (120 atoms): 162 s on 16 vCPUs (AMD EPYC).", "rev-vdW-DF2 single point on a slab in our DFT code, with a search for lower electronic states (120 atoms): 70 s on 16 vCPUs (AMD EPYC).", "searches for saddles and their ends with a learned potential, and not DFT (140 atoms): 25 s on one shared H100.", "r²SCAN+rVV10 single point on a slab in our DFT code, with a search for lower electronic states (140 atoms): 1,562 s on 32 vCPUs (AMD EPYC).", "optB88-vdW single point on a slab in our DFT code, with a search for lower electronic states (140 atoms): 1,335 s on 32 vCPUs (Intel Xeon).", "RPBE single point on a slab in our DFT code, with a search for lower electronic states (140 atoms): 705 s on 32 vCPUs (AMD EPYC).", "rev-vdW-DF2 force constants of an adsorbate by finite differences in our DFT code, 4 runs (140 atoms): 2,962 to 5,685 s each on 16 vCPUs (AMD EPYC, Intel Xeon)."]}